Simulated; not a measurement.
{"formula": "CaFe2Al9", "space_group": "P6/mmm", "property": "electric field gradients and quadrupole couplings", "method": {"name": "r²SCAN", "program": "dft", "known_error": "In our tests on 74 crystals, none a known magnet or with a U, 83 quadrupole couplings lay typically 10% from the measured ones, but small ones can be far off, and in four salts with nearly degenerate d orbitals Fe's Mössbauer splittings were mostly 1.6 to 3 times too large."}, "notes": ["The gradients are for atoms at rest. Vzz is the tensor's principal value of largest size. A coupling is the size of eQVzz/h, for the isotope's tabulated quadrupole moment Q (Stone, IAEA, INDC(NDS)-0833, 2021). A site's number counts its element's sites in the structure's order.", "The gradients are those of the magnetic state, whose order, uneven filling of the orbitals or slight distortion can give a site a gradient or an asymmetry that the structure's symmetry forbids. Where it makes a site's atoms differ, the largest is given. An NQR line leaves out the hyperfine field of that order, which would split it.", "The remaining notes are on the crystal's structure and ground state.", "r²SCAN puts the magnetic metals Cr, Fe and Co too low in energy beside many of their compounds, so one that has been made can seem unstable, most of all where that element is among its competing phases.", "r²SCAN can give a metal moments that are too large, or that the real one lacks, and can choose the wrong order."], "caution": "Some of these results are doubtful; see the notes after them.", "values": {"sites": {"Ca": {"Vzz_1e21_V_per_m2": -0.93, "asymmetry": 0.0, "isotope": "43Ca", "quadrupole_coupling_size_MHz": 0.922, "highest_NQR_line_MHz": 0.198}, "Fe": {"Vzz_1e21_V_per_m2": 6.97, "asymmetry": 0.0}, "Al1": {"Vzz_1e21_V_per_m2": -6.03, "asymmetry": 0.27, "Vzz_axis": "at right angles to c (towards a neighbouring Fe)", "isotope": "27Al", "quadrupole_coupling_size_MHz": 21.4, "highest_NQR_line_MHz": 6.32}, "Al2": {"Vzz_1e21_V_per_m2": 0.62, "asymmetry": 0.55, "Vzz_axis": "at right angles to c", "isotope": "27Al", "quadrupole_coupling_size_MHz": 2.19, "highest_NQR_line_MHz": 0.624}}}, "structure": {"cell": {"a": 8.009, "c": 3.702}, "sites": [["Ca", "1a", 0, 0, 0], ["Fe", "2c", "1/3", "2/3", 0], ["Al", "3f", 0.5, 0, 0], ["Al", "6m", 0.2093, 0.4186, 0.5]], "relaxed_in": "r²SCAN", "starting_structure": "a calculated one from the Alexandria database"}, "ground_state": {"method": "r²SCAN", "program": "dft", "energy_above_hull_meV_per_atom": 19, "magnetic_order": "antiferromagnetic"}, "notes_on_the_results": {"notes": ["By Löwdin's projections, Al1's p orbital along the axis of Vzz holds 0.89 electrons, and the two across it 0.64 each on average; Al2's p orbital along the axis of Vzz holds 0.71 electrons, and the two across it 0.77 each on average. These counts move charge from anions to cations, so they compare only between sites with like neighbours, and to about 0.03 electron. In our tests such counts followed large changes of a gradient, but not always those of about 10%.", "At Ca and Fe, a coarser mesh of k-points may change the gradient by up to a quarter, or by 0.04 × 10²¹ V/m² where it is small."]}, "run_times": {"this_property": ["r²SCAN single point with electric field gradients, 2 runs (12 atoms, spin-polarised): 29 s (468 k-points) and 44 s (1,088 k-points) on 16 vCPUs (AMD EPYC).", "r²SCAN single point (12 atoms, 504 k-points, spin-polarised): 32 s on 16 vCPUs (AMD EPYC).", "Together these used 28 vCPU-minutes."]}}